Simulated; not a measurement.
{"formula": "Rb3LaDy2Te6", "space_group": "C2/m", "property": "orbital make-up of the electronic states", "method": {"name": "r²SCAN+rVV10, with Löwdin's projections of the states", "program": "our DFT code", "known_error": "In our tests on 61 crystals, our DFT code and VASP agreed within 0.05 eV on a centre and 1 point on a share nine times in ten, but another choice of orbitals often changes a share by 10 to 60% of itself, and typically moves a centre by 0.1 eV, or by 0.3 for an early metal's d and 0.7 for a metal's p."}, "notes": ["Our DFT code projects the states on free atoms' orbitals, made orthogonal by Löwdin's method, and our own script averages over energy, so counts and shares are approximate.", "A shell's centre is the mean energy of the middle 80% of its filled states, over all its element's atoms, and its marks are the means around their 10% and 90% points. Its count includes its share of the bonds, so a formally empty shell has one too.", "Energies are from the valence-band top, and states are counted down to −12 eV, or −17 for Rb 4p, La 5d, Dy 5d, Te 5s and Te 5p. A shell may have gaps between its marks, so its centre is a mean and needn't be a level. Weight in a distant band can pull a mark far out, and the centre too.", "The shares of the highest filled and the lowest empty state are means over any states that are degenerate with them. Those within 0.3 eV can differ, since a flatter band nearby can outweigh that state.", "The rest of the states lies in shells that aren't named, such as most elements' outer s, or in no orbital, as between the atoms. Most metals' empty p shells aren't projected on, so their neighbours' counts and shares take in part of that weight.", "The d shells of La and Dy are wide enough to take in part of the neighbours' states, so their weight in the filled states can be too high.", "The f shell of La is empty in the free atom, so its count is mixed in from other states, and its weight in the filled states depends much on the projection.", "These states are calculated without spin–orbit coupling, which would split Rb 4p and Te 5p.", "The remaining notes are on the crystal's structure and ground state.", "Dy is calculated as trivalent, with its 4f electrons held in the core, so their moment and levels are left out. Its PAW file is pslibrary's, regenerated with an added f projector that was set by agreement with VASP.", "The ground state leaves out spin–orbit coupling, which may narrow its gap.", "The gap in r²SCAN+rVV10 is typically 20 to 30% too narrow, by our tests."], "structure": {"cell": {"a": 7.889, "b": 13.666, "c": 8.833, "beta": 107.35}, "sites": [["Rb", "2a", 0, 0, 0], ["Rb", "4g", 0, 0.337, 0], ["La", "2d", 0, 0.5, 0.5], ["Dy", "4h", 0, 0.1672, 0.5], ["Te", "4i", 0.2225, 0, 0.7031], ["Te", "8j", 0.2409, 0.3275, 0.7047]], "relaxed_in": "r²SCAN+rVV10", "starting_structure": "a calculated one from the Alexandria database"}, "values": {"filled_shells": {"Rb 4p": {"electrons_per_atom": 6.0, "centre_eV": -11.04, "lower_mark_eV": -11.2, "upper_mark_eV": -10.6}, "La 5d": {"electrons_per_atom": 1.8, "centre_eV": null, "lower_mark_eV": null, "upper_mark_eV": -1.0}, "La 4f": {"electrons_per_atom": 0.2, "centre_eV": -0.9, "lower_mark_eV": -3.1, "upper_mark_eV": -0.3}, "Dy 5d": {"electrons_per_atom": 1.8, "centre_eV": null, "lower_mark_eV": null, "upper_mark_eV": -1.1}, "Te 5s": {"electrons_per_atom": 1.7, "centre_eV": -9.88, "lower_mark_eV": -10.7, "upper_mark_eV": -9.6}, "Te 5p": {"electrons_per_atom": 4.8, "centre_eV": -1.51, "lower_mark_eV": -2.6, "upper_mark_eV": -0.6}}, "shares_within_0.3_eV_of_the_valence_band_top_percent": {"Te 5p": 92, "La 4f": 3, "Dy 5d": 2, "La 5d": 1, "the rest": 2}, "shares_within_0.3_eV_of_the_conduction_band_bottom_percent": {"Dy 5d": 46, "La 5d": 29, "Te 5p": 7, "La 4f": 1, "the rest": 16}, "shares_of_the_highest_filled_state_percent": {"Te 5p": 95, "La 4f": 4, "the rest": 1}, "shares_of_the_lowest_empty_state_percent": {"Dy 5d": 47, "La 5d": 29, "Te 5p": 6, "the rest": 18}}, "ground_state": {"method": "r²SCAN+rVV10", "program": "our DFT code", "energy_above_hull_meV_per_atom": 4, "magnetic_order_without_4f_moments": "none"}, "notes_on_the_results": {"notes": ["Part of La 5d lies far down, among the s bands, which pull its lower mark down to −8.6 eV, and can pull its centre too, which comes out at −2.30 eV, so neither is given as a value.", "Part of Dy 5d lies far down, among the s bands, which pull its lower mark down to −8.6 eV, and can pull its centre too, which comes out at −2.28 eV, so neither is given as a value.", "The highest energy at which Rb 4p holds most of the states is −10.87 eV, and the next band begins 0.25 eV above that."]}, "run_times": {"this_property": ["Our DFT code, r²SCAN+rVV10 single point with density of states (12 atoms, 48 k-points, 567-point k-mesh for the density of states): 57 s on 16 vCPUs (Intel Xeon)."]}}